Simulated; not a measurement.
{"formula": "NaMgIn2Cl5", "space_group": "Cmc2_1", "property": "Bader charges", "method": {"name": "r²SCAN+rVV10, with Bader's analysis of the density", "program": "our DFT code", "known_error": "In our tests on over 100 crystals, our DFT code's and VASP's mean charges of an element differed by 0.01 e in the median, and by about 0.3 e at most, in perchlorates, where our DFT code's match a calculation with all the electrons."}, "notes": ["Sites are numbered by element in the order of the structure's list, and are given only where an element's atoms differ by 0.05 e or more.", "A Bader charge is not an oxidation state: in a salt it's usually smaller, and in an alloy it also counts how the atoms share the space.", "Our own script averages the atoms' charges, and gives any maximum of the density on a bond between two like atoms of a non-metal or metalloid to those atoms.", "The remaining notes are on the crystal's structure and ground state.", "The gap of a halide in r²SCAN+rVV10 is typically 25 to 35% too narrow, by our tests."], "caution": "The crystal's structure or ground state is in some doubt; see the notes after the results.", "structure": {"cell": {"a": 3.71, "b": 16.363, "c": 15.648}, "sites": [["Na", "4a", 0, -0.0269, 0], ["Mg", "4a", 0, 0.325, 0.4381], ["In", "4a", 0, 0.2925, 0.159], ["In", "4a", 0, 0.4284, 0.7378], ["Cl", "4a", 0, 0.0456, 0.6757], ["Cl", "4a", 0, 0.1883, 0.5094], ["Cl", "4a", 0, 0.1337, 0.0437], ["Cl", "4a", 0, 0.2129, 0.8431], ["Cl", "4a", 0, 0.4749, 0.3895]], "relaxed_in": "r²SCAN+rVV10", "starting_structure": "a calculated one from the Alexandria database"}, "values": {"mean_charges_e": {"Na": 0.88, "Mg": 1.74, "In": 0.76, "Cl": -0.83}, "charges_of_unlike_sites_e": {"Cl1": -0.75, "Cl2": -0.81, "Cl3": -0.87, "Cl4": -0.87, "Cl5": -0.83}, "mean_basin_volumes_Å3": {"Na": 9.6, "Mg": 5.6, "In": 31.3, "Cl": 31.8}}, "ground_state": {"method": "r²SCAN+rVV10", "program": "our DFT code", "energy_above_hull_meV_per_atom": 62, "magnetic_order": "none"}, "notes_on_the_results": {"notes": ["The remaining notes are on the crystal's structure and ground state.", "The crystal's relaxation moved far from the starting structure."]}, "run_times": {"this_property": ["Our DFT code, r²SCAN+rVV10 single point with Bader charges (18 atoms, 80 k-points): 23 s on 16 vCPUs (Intel Xeon)."]}}